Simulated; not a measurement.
{"formula": "GeO2", "space_group": "Cc", "property": "Raman spectrum", "method": {"name": "harmonic modes at Γ, from force constants, Born charges and Raman tensors by perturbation theory in r²SCAN, with Placzek's formula for a powder's areas at 532 nm and 300 K, off resonance", "program": "The DFT code, with our own scripts for the modes, their symmetries and their areas", "known_error": "In our tests on 40 insulators, half of 110 measured Raman lines were met within 1.4%, and nine in ten within 7%; the line of largest area was the one that is measured strongest in 8 of 10 crystals (whose spectra we took from memory), and no efficiency was set against a measured one."}, "notes": ["Strongest means of largest area. Widths aren't calculated, and a narrow line may stand taller.", "Only a few kinds of bond are examined in naming a mode's motion, so it may also stretch others.", "Stability away from Γ wasn't calculated.", "The remaining notes are on the crystal's structure and ground state.", "The gap in r²SCAN is typically 20 to 30% too narrow, by our tests."], "structure": {"cell": {"a": 5.12, "b": 8.881, "c": 8.526, "beta": 91.7}, "sites": [["Ge", "4a", 0, 0.1197, 0], ["Ge", "4a", 0.0051, 0.2192, 0.627], ["O", "4a", 0.3322, 0.1265, 0.0503], ["O", "4a", 0.3347, 0.2683, 0.6339], ["O", "4a", 0.404, 0.3148, 0.3158], ["O", "4a", 0.4158, 0.43, 0.0037]], "relaxed_in": "r²SCAN", "starting_structure": "a calculated one from the Alexandria database"}, "values": {"lines_allowed_by_symmetry": 33, "strongest_line_cm-1": 388, "strongest_line_percent_of_area": 67, "strongest_line_efficiency_1e-9_per_cm_per_sr": 210, "total_efficiency_1e-9_per_cm_per_sr": 320, "lines": [{"frequency_cm-1": 33, "symmetry": "A″", "area_percent_of_strongest": null, "kinetic_energy_and_motion": "O 65%, Ge 35%"}, {"frequency_cm-1": 51, "symmetry": "A′", "area_percent_of_strongest": 8, "kinetic_energy_and_motion": "Ge 58%, O 42%"}, {"frequency_cm-1": 62, "symmetry": "A″", "area_percent_of_strongest": 1, "kinetic_energy_and_motion": "O 62%, Ge 38%"}, {"frequency_cm-1": 150, "symmetry": "A′", "area_percent_of_strongest": 6, "kinetic_energy_and_motion": "O 88%"}, {"frequency_cm-1": 171, "symmetry": "A″", "area_percent_of_strongest": "<1", "kinetic_energy_and_motion": "O 60%, Ge 40%"}, {"frequency_cm-1": 174, "symmetry": "A′", "area_percent_of_strongest": 4, "kinetic_energy_and_motion": "O 80%, Ge 20%"}, {"frequency_cm-1": 188, "symmetry": "A″", "area_percent_of_strongest": "<1", "kinetic_energy_and_motion": "Ge 56%, O 44%"}, {"frequency_cm-1": 220, "symmetry": "A″", "area_percent_of_strongest": "<1", "kinetic_energy_and_motion": "O 66%, Ge 34%"}, {"frequency_cm-1": 225, "symmetry": "A′", "area_percent_of_strongest": 3, "kinetic_energy_and_motion": "O 84%, Ge 16%"}, {"frequency_cm-1": 264, "symmetry": "A″", "area_percent_of_strongest": "<1", "kinetic_energy_and_motion": "O 80%, Ge 20%"}, {"frequency_cm-1": 266, "symmetry": "A″", "area_percent_of_strongest": "<1", "kinetic_energy_and_motion": "Ge 53%, O 47%"}, {"frequency_cm-1": 278, "symmetry": "A′", "area_percent_of_strongest": "<1", "kinetic_energy_and_motion": "O 73%, Ge 27%"}, {"frequency_cm-1": 280, "symmetry": "A′", "area_percent_of_strongest": "<1", "kinetic_energy_and_motion": "O 69%, Ge 31%"}, {"frequency_cm-1": 288, "symmetry": "A″", "area_percent_of_strongest": "<1", "kinetic_energy_and_motion": "O 70%, Ge 30%"}, {"frequency_cm-1": 296, "symmetry": "A′", "area_percent_of_strongest": "<1", "kinetic_energy_and_motion": "Ge 63%, O 37%"}, {"frequency_cm-1": 303, "symmetry": "A′", "area_percent_of_strongest": "<1", "kinetic_energy_and_motion": "Ge 69%, O 31%"}, {"frequency_cm-1": 320, "symmetry": "A″", "area_percent_of_strongest": "<1", "kinetic_energy_and_motion": "O 50%, Ge 50%"}, {"frequency_cm-1": 388, "symmetry": "A′", "area_percent_of_strongest": 100, "kinetic_energy_and_motion": "O 88%"}, {"frequency_cm-1": 444, "symmetry": "A″", "area_percent_of_strongest": "<1", "kinetic_energy_and_motion": "O 87%"}, {"frequency_cm-1": 466, "symmetry": "A″", "area_percent_of_strongest": "<1", "kinetic_energy_and_motion": "Ge 53%, O 47%"}, {"frequency_cm-1": 497, "symmetry": "A′", "area_percent_of_strongest": 11, "kinetic_energy_and_motion": "O 53%, Ge 47%"}, {"frequency_cm-1": 550, "symmetry": "A′", "area_percent_of_strongest": 3, "kinetic_energy_and_motion": "O 60%, Ge 40%"}, {"frequency_cm-1": 558, "symmetry": "A″", "area_percent_of_strongest": 1, "kinetic_energy_and_motion": "O 65%, Ge 35%"}, {"frequency_cm-1": 567, "symmetry": "A′", "area_percent_of_strongest": 1, "kinetic_energy_and_motion": "O 66%, Ge 34%"}, {"frequency_cm-1": 588, "symmetry": "A″", "area_percent_of_strongest": 2, "kinetic_energy_and_motion": "O 63%, Ge 37%"}, {"frequency_cm-1": 840, "symmetry": "A′", "area_percent_of_strongest": "<1", "kinetic_energy_and_motion": "O 90%; stretches Ge–O"}, {"frequency_cm-1": 840, "symmetry": "A″", "area_percent_of_strongest": "<1", "kinetic_energy_and_motion": "O 90%; stretches Ge–O"}, {"frequency_cm-1": 861, "symmetry": "A′", "area_percent_of_strongest": "<1", "kinetic_energy_and_motion": "O 90%; stretches Ge–O"}, {"frequency_cm-1": 863, "symmetry": "A″", "area_percent_of_strongest": "<1", "kinetic_energy_and_motion": "O 89%; stretches Ge–O"}, {"frequency_cm-1": 888, "symmetry": "A′", "area_percent_of_strongest": "<1", "kinetic_energy_and_motion": "O 90%; stretches Ge–O"}, {"frequency_cm-1": 950, "symmetry": "A″", "area_percent_of_strongest": "<1", "kinetic_energy_and_motion": "O 95%; stretches Ge–O"}, {"frequency_cm-1": 974, "symmetry": "A′", "area_percent_of_strongest": "<1", "kinetic_energy_and_motion": "O 99%; stretches Ge–O"}, {"frequency_cm-1": 1009, "symmetry": "A″", "area_percent_of_strongest": "<1", "kinetic_energy_and_motion": "O 91%; stretches Ge–O"}], "optical_modes_by_where_symmetry_allows_them": {"Raman and infrared": "16A′ + 17A″"}, "mean_electronic_permittivity": 2.61}, "measured": ["Measured on GeO2 (P42/mnm): electronic permittivity 4.1 (in the basal plane).", "Measured on GeO2 (P42/mnm): electronic permittivity 4.4 (along c)."], "ground_state": {"method": "r²SCAN", "program": "dft", "energy_above_hull_meV_per_atom": 90, "magnetic_order": "none"}, "notes_on_the_results": {"notes": ["Its lines under 50 cm⁻¹ aren't counted among the strongest, in the shares or in the efficiencies. They lie close to the laser's own line, and their areas go nearly as the inverse square of an unsure frequency. As calculated, and in percent of the strongest line above 50 cm⁻¹, the area is 12 at 33 cm⁻¹.", "In the vibration at 388 cm⁻¹, with the largest move of an atom taken as 0.1 Å, the first-order changes of length include +0.02 to +0.05 Å for Ge–O (1.73 to 1.75 Å long).", "For the three strongest lines above 50 cm⁻¹, the sites with at least 15% of the kinetic energy are: O3 (30%), O4 (24%), O2 (18%) and O1 (16%) in the A′ line at 388 cm⁻¹; O4 (26%), Ge2 (24%), Ge1 (23%) and O3 (15%) in the A′ line at 497 cm⁻¹; Ge1 (38%) and Ge2 (20%) in the A′ line at 51 cm⁻¹. An element's sites are numbered in the structure's order.", "Polar modes are given at their transverse frequencies, with only the Raman area that is scattered within about 15 cm⁻¹ of those. Their longitudinal and oblique waves scatter at other frequencies, up to 1017 cm⁻¹, and are left out of the lines, the total and the shares.", "The remaining notes are on the crystal's structure and ground state.", "The crystal lies 90 meV per atom above another structure of this formula, one from the Materials Project in space group P4_2/mnm."]}, "run_times": {"this_property": ["r²SCAN DFPT Γ-point phonons, permittivity and Born charges with their ground state (12 atoms, 48 k-points, further k-points of its own for the field's response): 31 s on 16 vCPUs (Intel Xeon).", "r²SCAN DFPT Raman tensors and χ⁽²⁾ with their ground state (12 atoms, 18 k-points, 75-point k-mesh for the density and further k-points of its own for the field's response): 27 s on 16 vCPUs (AMD EPYC).", "Together these used 15 vCPU-minutes."]}}